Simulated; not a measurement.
{"formula": "FeSnF6", "space_group": "P-1", "property": "lattice thermal conductivity", "of": {"temperature_K": 600}, "method": {"name": "the phonons' Boltzmann equation with three-phonon, four-phonon and isotope scattering but none by spins, and wave-like tunnelling between branches, on forces from r²SCAN+U", "program": "The DFT code, phono3py 4.13 and FourPhonon 1.3, with our own scripts for the force constants", "known_error": "In our tests near 300 K, some in PBEsol, crystals that were too anharmonic for this method or had imaginary modes came out at 0.3 to 4 times the measured value."}, "notes": ["Those differ slightly, which adds to the error of any difference between the runs, and can by itself fail a check.", "The crystal is taken as perfectly ordered, and any mixing of its elements on one kind of site, as in a solid solution, would usually lower the conductivity, and greatly if their masses differ widely.", "The forces are those of the antiferromagnetic state that was calculated, at 0 K. Heat that the spins carry is left out, and so is their scattering of phonons. That scattering would lower the lattice's part, above all where the spins are disordered. In our test at 300 K, MnF₂, MnO and MnTe, and NiO and Fe₂O₃ with a U, came out at 0.7 to 1.4 times their measured conductivities, but Cr₂O₃ at 3.4 times.", "An element's sites are numbered in the order in which the structure lists them.", "Wavevectors q are in the reciprocal axes of the conventional cell.", "The values leave out spin–orbit coupling.", "The remaining notes are on the crystal's structure and ground state.", "In our tests on five chlorides and bromides, the gap in r²SCAN with a U was up to 1.5 eV too narrow. We have tested no fluoride, whose gap may be several eV too narrow.", "r²SCAN+U can choose the wrong magnetic order, or give one to a crystal that really has none.", "With a U, an order of the d orbitals can distort a crystal far more than it really does."], "caution": "Some of these results are doubtful; see the notes after them.", "values": {"conductivity_W_per_m_K": null}, "structure": {"cell": {"a": 5.111, "b": 5.171, "c": 5.579, "alpha": 63.43, "beta": 63.11, "gamma": 60.94}, "sites": [["Fe", "1a", 0, 0, 0], ["Sn", "1h", 0.5, 0.5, 0.5], ["F", "2i", 0.1246, 0.3868, 0.7454], ["F", "2i", 0.2512, 0.8671, 0.2605], ["F", "2i", 0.3928, 0.7468, 0.7382]], "relaxed_in": "r²SCAN+U (U = 2.5 eV on Fe)", "starting_structure": "a calculated one from the Materials Project"}, "ground_state": {"method": "r²SCAN+U", "program": "dft", "energy_above_hull_meV_per_atom": 0, "magnetic_order": "antiferromagnetic"}, "notes_on_the_results": {"notes": ["The conductivity isn't settled, since at 600 K the calculated widths of its phonons are on average 9.1% of their frequencies, and we trust this perturbation theory only up to 8%. The fitted force constants give no imaginary phonon.", "The solution itself came to 2.13 W/(m K), as a mean over directions. That and the figures below may be far off, and count as no values. In our tests, crystals that were too anharmonic mostly came out at 0.4 to 0.9 times their measured conductivities, but CuI at 4 times. The force constants were fitted to the forces in 86 randomly displaced supercells, with Born charges found by perturbation theory with PBEsol+U, on the crystal as relaxed in that, with a U of 3.5 eV on Fe.", "By direction, the solution came to 1.93 W/(m K) along a, 2.00 along b and 2.29 along c, and its principal values are 1.87, 2.00 and 2.52. The lowest lies 22° from the normal to b and c.", "The heat capacity is 2.87 MJ/(m³ K). In displacements as large as classical thermal motion's, the cubic forces are 28% of the harmonic ones. The strongest bonds set that figure, which says little of a loosely held atom. Over all the modes, most of which carry little heat, the phonons' widths are on average 9.1% of their frequencies. Four-phonon collisions make 26% of the scattering of those that carry the heat.", "Half of the heat is carried by phonons below 59 cm⁻¹, and nine tenths below 268, in a spectrum that reaches 634. Half is carried by free paths of over 4.4 nm, in modes that hold 2.8% of the heat capacity. Half is carried by phonons that are faster than 2.5 km/s, and half by those that live longer than 1.7 ps. These medians follow whichever modes still carry the heat, so more scattering can raise them.", "By frequency, in steps of 50 cm⁻¹ from zero, the shares of the heat are 39, 38, 5, 5, 3, 2, 1, 0, 1 and 2%, with 4% above 500. By branch, counted from the lowest at each wavevector, the first 6 carry 29, 29, 19, 1, 1 and 2%, and the other 18 together 19%.", "These are the 8 modes with the largest shares of the heat on this mesh of 1,331 wavevectors, each with its number of equivalent wavevectors, its frequency, speed and lifetime, and their joint share: branch 2 at q = (1/11, 0, 0), ×2, 19 cm⁻¹, 4.0 km/s, 12 ps, 1.3%; branch 3 at q = (0, 0, 1/11), ×2, 26 cm⁻¹, 4.0 km/s, 12 ps, 1.2%; branch 2 at q = (0, 0, 1/11), ×2, 21 cm⁻¹, 3.5 km/s, 12 ps, 1.0%; branch 3 at q = (0, 1/11, 0), ×2, 22 cm⁻¹, 3.8 km/s, 9.2 ps, 0.9%; branch 3 at q = (1/11, 0, 0), ×2, 22 cm⁻¹, 3.7 km/s, 9.3 ps, 0.9%; branch 3 at q = (1/11, 1/11, 1/11), ×2, 23 cm⁻¹, 3.5 km/s, 9.2 ps, 0.8%; branch 2 at q = (0, 1/11, 0), ×2, 20 cm⁻¹, 2.9 km/s, 13 ps, 0.7%; branch 2 at q = (1/11, 1/11, 1/11), ×2, 22 cm⁻¹, 3.0 km/s, 11 ps, 0.7%. The modes nearest Γ also stand for the longer waves that the mesh misses, so their shares, and those of the lowest frequencies, depend on the mesh. The four-phonon rates are sampled at random, so the lifetime and share of a mode that is scattered mostly that way can be far off.", "It would be 27% higher without four-phonon scattering, the same with one isotope of each element, and the same by relaxation times, which treat every collision as resisting the flow. Tunnelling between modes gives 28% of it, or 0.60 W/(m K), which is left out of the shares of the heat above. Our own correction for the longest sound waves, which phono3py's mesh samples poorly, gives 5% of the conductivity. In grains of 100 nm, whose walls scatter every phonon, it is 2.00 W/(m K), or 94% as much. Of the heat in those grains, tunnelling aside, half is carried below 62 cm⁻¹ and nine tenths below 300, and the lowest three branches carry 75%. With the bulk crystal's tunnelling, the conductivity within such a grain is 1.83 W/(m K) along a, 1.88 along b and 2.14 along c. Tunnelling isn't calculated again for the mean values without four-phonon scattering, with one isotope of each element and in grains, but is held at 0.60 W/(m K).", "By the fitted force constants, the lowest optical mode at Γ is 96 cm⁻¹, with 100% of its kinetic energy on F (47% on F3 and 34% on F2); and the lowest mode of the waves that double the cell, at q = (0, 1/2, 1/2), is 51 cm⁻¹, with 47% of its kinetic energy on Sn, 31% on F (15% on F2 and 14% on F1) and 22% on Fe.", "At 600 K its phonons are strongly damped. Heat then also shifts their frequencies, which is left out, and can change the value by a third or more.", "A separate calculation of its harmonic spectrum, by frozen waves, found no imaginary mode at its own wavevectors.", "The remaining notes are on the crystal's structure and ground state.", "The crystal's relaxation began in space group R-3 with 8 atoms in the primitive cell, and didn't keep that symmetry."]}, "run_times": {"this_property": ["Drawing of randomly displaced supercells: 2 s on 4 vCPUs (AMD EPYC).", "r²SCAN+U single point, 77 runs (spin-polarised): from 35 s (48 atoms, 12 k-points) to 12 min (80 atoms, 18 k-points) on 16 vCPUs, summing to 4.2 h.", "r²SCAN+U single point, with its SCF unconverged, 7 runs (80 atoms, spin-polarised): from 13 min (2×2×2 k-mesh) to 35 min (18 k-points) on 16 vCPUs (AMD EPYC), summing to 2.1 h.", "r²SCAN+U single point, 8 runs (spin-polarised): from 11 min (64 atoms, 12 k-points) to 66 min (80 atoms, 18 k-points) on 32 vCPUs, summing to 4.5 h.", "r²SCAN+U single point, 5 runs (spin-polarised): from 16 min to 39 min (both of those: 64 atoms, 12 k-points) on 16 vCPUs (AMD EPYC), summing to 2.3 h.", "PBEsol+U single point, 4 runs (16 atoms, spin-polarised): from 7 s (24 k-points, light settings) to 20 s (48 k-points) on 4 vCPUs (AMD EPYC), summing to 51 s.", "PBEsol+U single point (16 atoms, 168 k-points, spin-polarised): 32 s on 16 vCPUs (Intel Xeon).", "PBEsol+U search for the lowest filling of the orbitals, 2 runs (16 atoms, 12 k-points, spin-polarised, light settings): 8 to 20 s each on 4 vCPUs (AMD EPYC).", "PBEsol+U relaxation (16 atoms, 48 k-points, spin-polarised, 9 steps): 17 s on 16 vCPUs (AMD EPYC).", "PBEsol+U single point with band energies, 2 runs (16 atoms, 168 k-points, spin-polarised): 15 s (bands at 15 k-points) and 20 s (bands at 154 k-points) on 16 vCPUs (AMD EPYC).", "PBEsol+U DFPT permittivity and Born charges with their ground state (16 atoms, 72 k-points, 288-point k-mesh for the field's response in a reduced basis, spin-polarised): 5.8 min on 16 vCPUs (AMD EPYC).", "phono3py and FourPhonon, phonon Boltzmann transport with three-phonon scattering and randomly sampled four-phonon processes, after a fit of force constants to given forces (8 atoms, 1,331 three-phonon q-points): 10 min on 16 vCPUs (AMD EPYC).", "Together these used 289 vCPU-hours."]}}